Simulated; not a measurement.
{"formula": "KSnCl3", "space_group": "Pnma", "property": "relaxed structure and formation energy", "method": {"name": "r²SCAN+rVV10", "program": "dft"}, "notes": ["The values with spin–orbit coupling rest on a further run, with no atom moved. All the others leave it out.", "The hull is built from a list of measured and predicted phases of these elements, in the same method. Most of those were relaxed by a learned potential and then loosely by DFT, which in a few left the potential's cell as it was.", "A label such as Cl1 counts that element's sites, in the structure's order.", "The formation energy is relative to bcc K, grey Sn and Cl₂ molecules.", "The gap of a halide in r²SCAN+rVV10 is typically 25 to 35% too narrow, by our tests."], "caution": "Some of these results are doubtful; see the notes after them.", "values": {"formation_energy_eV_per_atom": -1.668, "energy_above_hull_meV_per_atom": 2, "cohesive_energy_eV_per_atom": 3.33, "band_gap_eV": 3.39, "gap_is_direct": false, "least_direct_gap_eV": 3.54, "density_g_per_cm3": 3.19, "volume_Å3_per_atom": 27.53, "magnetic_order": "none", "formation_energy_with_spin_orbit_eV_per_atom": -1.662, "band_gap_with_spin_orbit_eV": 3.36, "least_direct_gap_with_spin_orbit_eV": 3.48, "dimensions_of_bonding": 3, "is_polar": false, "nearest_neighbours_Å": {"Sn–Cl": 2.49, "K–Cl": 3.16}, "neighbours": {"K": "9 Cl at 3.16 to 3.68 Å", "Sn": "5 Cl (1 at 2.49, 2 at 2.80 and 2 at 2.90 Å)", "Cl1": "1 Sn at 2.49 Å and 4 K (2 at 3.20 and 2 at 3.68 Å)", "Cl2": "2 Sn at 2.90 Å (94° apart) and 3 K (2 at 3.28 and 1 at 3.32 Å)", "Cl3": "2 Sn at 2.80 Å (99° apart) and 2 K at 3.16 and 3.17 Å"}, "shortest_distances_of_other_pairs_Å": {"Sn–Sn": 3.63}, "lowest_mixture_of_other_formulas": [{"formula": "KSn2Cl5", "space_group": "I4/mcm", "share_of_atoms": 0.533, "formation_energy_eV_per_atom": -1.514, "structure_is_from": "the Materials Project"}, {"formula": "K2SnCl4", "space_group": "Cc", "share_of_atoms": 0.467, "formation_energy_eV_per_atom": -1.847, "structure_is_by_analogy": true}], "energy_above_that_mixture_meV_per_atom": 2}, "structure": {"cell": {"a": 8.28, "b": 4.236, "c": 15.699}, "sites": [["K", "4c", 0.0882, 0.25, 0.1538], ["Sn", "4c", 0.3793, 0.25, 0.931], ["Cl", "4c", 0.1918, 0.25, 0.8067], ["Cl", "4c", 0.3172, 0.25, 0.5025], ["Cl", "4c", 0.4704, 0.25, 0.1539]], "relaxed_in": "r²SCAN+rVV10", "before_relaxation": {"source": "a guess, made by putting other elements into a known structure and scaling its cell", "space_group": "Pnma", "cell": {"a": 9.431, "b": 4.249, "c": 15.342}, "sites": [["K", "4c", 0.0773, 0.25, 0.1726], ["Sn", "4c", 0.335, 0.25, 0.9412], ["Cl", "4c", 0.1957, 0.25, 0.7874], ["Cl", "4c", 0.3405, 0.25, 0.5115], ["Cl", "4c", 0.4828, 0.25, 0.1209]]}}, "notes_on_the_results": {"notes": ["DFT reaches this structure both by itself and after a learned potential has taken the relaxation's first steps. No distortion of lower symmetry was looked for, except any that an order of spins or orbitals brings, so the crystal may be unstable against one.", "The crystal's relaxation moved far from the starting structure.", "Through its 5 Cl, Sn shares edges with 2 Sn. That count leaves out K.", "Another structure of this formula, one built by analogy with a form of CsSnCl₃, in space group P2_1/c, lies 2 meV per atom above the crystal, which counts as a tie, and its volume is about 6% larger.", "The relaxed crystal is itself among the listed phases, one built by analogy.", "No moments survive from a start with parallel spins.", "The band gap is indirect, from a point near k = (0.06, 0.42, 0.08) to the zone-boundary point k = (0.5, 0, 0). The least direct gap lies at the zone-boundary point k = (0.5, 0, 0). Here k is in the reciprocal axes of the conventional cell."], "on_the_method": {"known_error": "On compounds with a large volume per atom in our tests, it missed measured formation enthalpies by 0.06 eV per atom and volumes by 1.7% on average. Its competing phases and elements may have used any of our builds. Put on one zero, their energies agreed within 0.13 meV per atom in nine of ten, but about one magnetic run in fifty ended in another state."}}, "run_times": {"relaxation_and_ground_state": ["The learned potential PET-MAD, first guess at the structure, which DFT may not use (20 atoms): 9 s on 4 vCPUs (Intel Xeon).", "r²SCAN+rVV10 single point, 3 runs (20 atoms): from 36 s (12 k-points) to 42 s (16 k-points, spin-polarised) on 4 vCPUs (Intel Xeon), summing to 2.0 min.", "r²SCAN+rVV10 single point (20 atoms, 80 k-points): 18 s on 16 vCPUs (Intel Xeon).", "r²SCAN+rVV10 relaxation, 3 runs (20 atoms): from 12 s (12 k-points, 2 steps) to 29 s (12 k-points, 9 steps) on 16 vCPUs (Intel Xeon), summing to 56 s.", "r²SCAN+rVV10 single point with band energies, 2 runs (20 atoms, 16 k-points): 7 s (bands at 13 k-points) and 17 s (bands at 43 k-points) on 16 vCPUs (Intel Xeon).", "r²SCAN+rVV10 single point with band energies (20 atoms, 16 k-points, bands at 7 k-points): 49 s on 4 vCPUs (Intel Xeon).", "r²SCAN+rVV10+SOC single point with band energies (20 atoms, 12 k-points, bands at 12 k-points): 20 s on 16 vCPUs (Intel Xeon).", "Together these used 43 vCPU-minutes."]}}